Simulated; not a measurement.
{"formula": "Y6Al3S14", "space_group": "P3", "property": "magnetic ground state among collinear orders", "method": {"name": "r²SCAN", "program": "dft", "known_error": "On metals with no moment on V to Ni or in an f shell in our tests, it told rightly whether a magnet has a net moment or is an antiferromagnet in 4 of 7, gave moments to 7 of 18 that have no magnetic order, and made weak magnets' moments several times too large. Its competing phases and elements may have used any of our builds. Put on one zero, their energies agreed within 0.13 meV per atom in nine of ten, but about one magnetic run in fifty ended in another state."}, "notes": ["The moments are spins alone, and a site's is that within a sphere whose radius is about 0.4 of its atom's shortest bond.", "A label such as S4 counts that element's sites, in the structure's order."], "caution": "Some of these results are doubtful; see the notes after them.", "values": {"magnetic_order": "ferromagnetic", "kind_of_order_is_decided_in_this_method": false, "net_moment_μB_per_formula_unit": 0.97, "magnetisation_T": 0.023, "site_moments_μB": {"S4": 0.04, "S6": 0.16}, "spin_polarisation_at_fermi_level_percent": -78, "list_of_orders": [{"order": "parallel spins", "energy_meV_per_magnetic_atom": 0}, {"order": "spins opposed in all of the S6–S6 pairs at 6.15 Å", "energy_meV_per_magnetic_atom": 1.0}, {"order": "no moments", "energy_meV_per_magnetic_atom": 10.0}]}, "structure": {"cell": {"a": 9.564, "c": 6.154}, "sites": [["Y", "3d", 0.0374, 0.4864, 0], ["Y", "3d", 0.2877, 0.1796, 0.493], ["Al", "1a", 0, 0, 0.0656], ["Al", "1b", "1/3", "2/3", 0.5714], ["Al", "1c", "2/3", "1/3", 0.6791], ["S", "1a", 0, 0, 0.7044], ["S", "1b", "1/3", "2/3", 0.209], ["S", "3d", 0.0962, 0.2432, 0.2205], ["S", "3d", 0.1909, 0.7665, 0.727], ["S", "3d", 0.4289, 0.2301, 0.8913], ["S", "3d", 0.5306, 0.0972, 0.4255]], "relaxed_in": "r²SCAN", "starting_structure": "a calculated one from the Alexandria database"}, "ground_state": {"method": "r²SCAN", "program": "dft", "energy_above_hull_meV_per_atom": 46}, "notes_on_the_results": {"notes": ["By their coarse meshes of k-points, the list's energies can be several meV off.", "The polarisation is averaged over about 0.1 eV, and is negative since it favours the minority spin.", "The magnetic order is undecided, since the lowest states are too close to rank with confidence. One of them has opposed spins and no net moment, and the values are for another. DFT often gives a metal weak moments that the real one lacks, so this one's may not be real.", "This is the lowest state found from seven collinear starts. The list's distances and energies, per magnetic atom, are from rougher runs with fewer k-points, on the structure relaxed from parallel spins. With the full k-points, and relaxed only where that promised a gain, the best other state lies 1.3 meV per magnetic atom higher. The atoms that count as magnetic here are 21% of the S.", "The ground state's Fermi level lies about 0.2 eV below a gap of about 2.7 eV, with 1 hole between them for every 23 atoms. A functional without exact exchange, or a high symmetry, can spread out a carrier that the real crystal traps. The majority spin has a gap of 2.91 eV, with the Fermi level within 0.05 eV of its lower edge."]}}